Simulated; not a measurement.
{"formula": "SrZrO3", "space_group": "Pnma", "property": "an insulator's quasiparticle gap, as photoemission measures it", "method": {"name": "G₀W₀, starting from the crystal as relaxed in r²SCAN", "program": "dft", "settings": {"start": "PBE"}, "as_run": ["G₀W₀ from PBE, by the DFT code, on the structure that r²SCAN relaxed in the DFT code, with the screening's full dependence on frequency and without spin–orbit coupling or phonons."], "by_quantity": ["band gap, least direct gap: G₀W₀ from PBE"], "in_general": "One step of many-body perturbation theory corrects a starting functional's band edges for screened exchange and correlation. Excitons, phonons and spin–orbit coupling, which usually lower absorption edges, are left out. Started from r²SCAN it averaged 0.1 eV above 24 simple solids' measured gaps, and started from HSE06 0.3, scattering by 0.2. From r²SCAN, shallow filled d levels left gaps too narrow, by 1.4 eV in CuCl and 0.5 in ZnO, probably partly because our basis is incomplete. The DFT code calculates the quasiparticle levels. Our own scripts extrapolate them in plane waves and k-points, interpolate the corrections onto the crystal's denser bands, and for heavy atoms may estimate spin–orbit coupling from its effect in r²SCAN.", "caveats": ["One step of GW depends on its start. From PBE it usually leaves gaps too narrow, most with shallow filled d levels, or where it more than doubles PBE's gap."]}, "notes": ["G₀W₀ from PBE, by the DFT code, on the structure that r²SCAN relaxed in the DFT code, with the screening's full dependence on frequency and without spin–orbit coupling or phonons."], "caution": "Some of these results are doubtful; see the notes after them.", "values": {"band_gap_by_G₀W₀_from_PBE_in_eV": 5.72, "least_direct_gap_by_G₀W₀_from_PBE_in_eV": 5.75, "excess_of_the_least_direct_gap_over_the_band_gap_by_G₀W₀_from_PBE_in_eV": 0.03}, "structure": {"cell": {"a": 5.839, "b": 8.209, "c": 5.794}, "sites": [["Sr", "4c", 0.0303, 0.25, 0.4933], ["Zr", "4a", 0, 0, 0], ["O", "4c", 0.4814, 0.25, 0.5744], ["O", "8d", 0.2147, 0.5393, 0.7145]], "relaxed_in": "r²SCAN", "starting_structure": "a measured one from the Crystallography Open Database"}, "notes_on_the_results": {"notes": ["Band gap by G₀W₀: 5.72 eV, indirect, from the zone-boundary point k = (0.5, 0, 0.5) to Γ. The least direct gap is 5.75 eV, at Γ. Other k-points, in another valley or along a flat band, lie so near an edge in energy that whether the gap is direct is too close to tell. Taken at face value, the valence band is 0.01 eV lower at a point near k = (0, 0.08, 0.12) than at the zone-boundary point k = (0.5, 0, 0.5). In r²SCAN the valence-band top is at a point near k = (0, 0.08, 0.12), where G₀W₀'s band is too near its own top to tell which is higher. Here k is in the reciprocal axes of the conventional cell.", "In PBE, G₀W₀'s two edge states lie 3.78 eV apart. With bare exact exchange in place of PBE's exchange and correlation they would lie 14.7 eV apart, so screening takes back 8.9 eV. The quasiparticles' weights Z are 0.75 at the top and 0.81 at the bottom.", "Convergence: 27 k-points, with the screening and the empty bands cut off at 100 eV, give an unconverged 5.36 eV. Extrapolating the mesh, from 8 and 27 points, changes that by +0.01 eV. Extrapolating the basis, by runs with harder PAW files and cutoffs of up to 260 eV on a coarser mesh, and by a remainder that is fitted to higher cutoffs in small cells, changes it by +0.35 eV. An edge lies between the mesh's points, where the correction is interpolated. The numerical error is about ±0.08 eV, mostly from the basis.", "Spin–orbit coupling changes r²SCAN's gap by under 0.02 eV."], "on_the_method": {"caveats": ["An edge lies between the mesh's points, where the correction is interpolated. The numerical error is about ±0.08 eV, mostly from the basis."], "uncertainty_of_the_calculation": {"band gap": "0.08 eV"}}}, "run_times": {"this_calculation": ["G₀W₀@PBE quasiparticle energies with their ground state, 4 runs (20 atoms): from 85 s (2 k-points, 711 bands, 100 eV screening cutoff) to 5.8 min (2 k-points, 1,417 bands, 165 eV screening cutoff) on 4 vCPUs, summing to 13 min.", "G₀W₀@PBE quasiparticle energies with their ground state, 2 runs (20 atoms): 4.8 min (3×3×3 k-mesh, 711 bands, 100 eV screening cutoff) and 10 min (2 k-points, 2,724 bands, 260 eV screening cutoff) on 16 vCPUs (AMD EPYC).", "r²SCAN single point with band energies, 2 runs (20 atoms, 36 k-points): 7 s (bands at 8 k-points) and 9 s (bands at 2 k-points) on 4 vCPUs.", "r²SCAN+SOC single point with band energies (20 atoms, 36 k-points, with a search for the band edges over many further k-points): 16 s on 16 vCPUs (AMD EPYC).", "Together these used 4.9 vCPU-hours."]}}